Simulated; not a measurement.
{"formula": "CaBiMn2O6", "space_group": "Pmn2_1", "property": "Bader charges", "method": {"name": "r²SCAN+U (U = 1.7 eV on Mn), with Bader's analysis of the density", "program": "our DFT code", "known_error": "In our tests on over 100 crystals, our DFT code's and VASP's mean charges of an element differed by 0.01 e in the median, and by about 0.3 e at most, in perchlorates, where our DFT code's match a calculation with all the electrons."}, "notes": ["A Bader charge is not an oxidation state: in a salt it's usually smaller, and in an alloy it also counts how the atoms share the space.", "Our own script averages the atoms' charges, and gives any maximum of the density on a bond between two like atoms of a non-metal or metalloid to those atoms.", "Electrons between the atoms, as in an electride, count as an atom's unless the density has a maximum there.", "The values leave out spin–orbit coupling.", "The remaining notes are on the crystal's structure and ground state.", "r²SCAN+U can choose the wrong magnetic order, or give one to a crystal that really has none."], "caution": "The crystal's structure or ground state is in some doubt; see the notes after the results.", "values": {"mean_charges_e": {"Ca": 1.61, "Bi": 1.99, "Mn": 1.9, "O": -1.24}, "mean_basin_volumes_Å3": {"Ca": 11.3, "Bi": 15.9, "Mn": 7.0, "O": 11.7}}, "structure": {"cell": {"a": 7.599, "b": 5.468, "c": 5.374}, "sites": [["Ca", "2a", 0, 0.2049, 0], ["Bi", "2a", 0, 0.703, 0.4813], ["Mn", "4b", 0.2497, 0.2479, 0.4902], ["O", "2a", 0, 0.2701, 0.5677], ["O", "2a", 0, 0.7707, 0.9117], ["O", "4b", 0.2091, 0.4618, 0.2011], ["O", "4b", 0.21, 0.9608, 0.2806]], "relaxed_in": "r²SCAN+U (U = 1.7 eV on Mn)", "starting_structure": "a calculated one from the Alexandria database"}, "ground_state": {"method": "r²SCAN+U", "program": "our DFT code", "energy_above_hull_meV_per_atom": 22, "magnetic_order": "ferromagnetic"}, "notes_on_the_results": {"notes": ["The remaining notes are on the crystal's structure and ground state.", "The crystal's relaxation began in space group Cm with 10 atoms in the primitive cell, and didn't keep that symmetry.", "The crystal comes out as a metal with its U, which suits insulators: a U favours moments, and an order of charges or orbitals that would open a gap can be missed."]}, "run_times": {"this_property": ["Our DFT code, r²SCAN+U single point with Bader charges (40 atoms, 224 k-points, spin-polarised): 12 min on 16 vCPUs (AMD EPYC)."]}}